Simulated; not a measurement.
{"formula": "Cu2Mg3Cl8", "space_group": "C2/m", "property": "spin–orbit splittings at the band edges", "method": {"name": "r²SCAN with spin–orbit coupling", "program": "dft", "known_error": "In our tests on 11 semiconductors with no atom heavier than tellurium, r²SCAN's split-off energies were typically 5% under the measured ones (in Carrier and Wei, arXiv:cond-mat/0403409), while its gaps are usually too narrow, and its spin splittings have had only one test against measurement (Sakano et al., arXiv:1205.3005)."}, "notes": ["The bands, and so the gap, were made self-consistent with spin–orbit coupling, with no atom moved.", "The crystal has an inversion, which with time reversal keeps every level twofold, so no band's spins are split.", "Coordinates of k are in the reciprocal axes of the conventional cell.", "The remaining notes are on the crystal's structure and ground state.", "r²SCAN binds monovalent Cu in halides too weakly against divalent Cu and the metal, by 0.3 to 0.5 eV for each Cu atom in our tests against measurement. So it makes the real CuCl, CuBr and CuI unstable, and halides with less Cu too stable.", "r²SCAN+rVV10 puts Cu's and Ag's filled d levels too high, so such a compound's gap is typically 1 to 2 eV too narrow, and can close."], "structure": {"cell": {"a": 12.438, "b": 7.336, "c": 6.334, "beta": 110.15}, "sites": [["Cu", "4i", 0.3872, 0, 0.9248], ["Mg", "2a", 0, 0, 0], ["Mg", "4h", 0, 0.2522, 0.5], ["Cl", "4i", 0.1178, 0, 0.7476], ["Cl", "4i", 0.3772, 0, 0.2725], ["Cl", "8j", 0.1203, 0.2354, 0.2572]], "relaxed_in": "r²SCAN+rVV10", "starting_structure": "a calculated one from the Alexandria database"}, "values": {"r²SCAN_gap_without_the_coupling_eV": 3.28, "r²SCAN_gap_with_the_coupling_eV": 3.24, "valence_top_at": "zone-boundary point k = (1, 0, 0)", "conduction_bottom_at": "Γ", "valence_spin_splitting_meV": 0, "valence_spin_splitting_coefficient_α_eV_Å": 0, "conduction_spin_splitting_meV": 0, "conduction_spin_splitting_coefficient_α_eV_Å": 0}, "ground_state": {"method": "r²SCAN+rVV10", "program": "dft", "energy_above_hull_meV_per_atom": 20, "magnetic_order": "none"}, "notes_on_the_results": {"notes": ["Without the coupling, neither edge is a threefold level that lies clear of the other bands, so no split-off energy is given."]}, "run_times": {"this_property": ["r²SCAN single point, 2 runs (13 atoms): 5 s (36 k-points) and 28 s (150 k-points) on 4 vCPUs.", "r²SCAN single point with band energies (13 atoms, 36 k-points, bands at 89 k-points): 20 s on 16 vCPUs (Intel Xeon).", "r²SCAN single point with band energies (13 atoms, 36 k-points, bands at 20 k-points): 16 s on 4 vCPUs (Intel Xeon).", "r²SCAN+SOC single point with band energies (13 atoms, 36 k-points, with a search for the band edges over many further k-points): 12 s on 16 vCPUs (Intel Xeon).", "Together these used 12 vCPU-minutes."]}}